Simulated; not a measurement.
{"formula": "CuZnF4", "space_group": "Cmmm", "property": "magnetic ground state among collinear orders", "method": {"name": "r²SCAN", "program": "dft", "known_error": "On insulators without a U in our tests, it told rightly whether a magnet has a net moment or is an antiferromagnet in 124 of 135, missed measured ordered moments by 0.4 μB on average, and gave an order to 9 of 22 that really have none. Its competing phases and elements may have used any of our builds. Put on one zero, their energies agreed within 0.13 meV per atom in nine of ten, but about one magnetic run in fifty ended in another state."}, "notes": ["The moments are spins alone, and a site's is that within a sphere whose radius is about 0.4 of its atom's shortest bond.", "A label such as F1 counts that element's sites, in the structure's order."], "caution": "Some of these results are doubtful; see the notes after them.", "values": {"magnetic_order": "antiferromagnetic", "kind_of_order_is_decided_in_this_method": true, "net_moment_μB_per_formula_unit": 0.0, "site_moments_μB": {"Cu": [0.79, -0.79], "F1": [0.03, -0.03], "F2": [0.05, -0.05]}, "list_of_orders": [{"order": "the ground state's order (spins opposed in none of the Cu–Cu pairs at 3.23 Å and half at 4.58 Å)", "energy_meV_per_magnetic_atom": -3.3}, {"order": "spins opposed in half of the Cu–Cu pairs at 3.23 Å and half at 4.58 Å", "energy_meV_per_magnetic_atom": -2.5}, {"order": "spins opposed in none of the Cu–Cu pairs at 3.23 Å and all at 4.58 Å", "energy_meV_per_magnetic_atom": -2.1}, {"order": "spins opposed in all of the Cu–Cu pairs at 3.23 Å and half at 4.58 Å", "energy_meV_per_magnetic_atom": -1.6}, {"order": "parallel spins", "energy_meV_per_magnetic_atom": 0}]}, "structure": {"cell": {"a": 6.562, "b": 6.396, "c": 3.232}, "sites": [["Cu", "2a", 0, 0, 0], ["Zn", "2c", 0.5, 0, 0.5], ["F", "4h", 0.2019, 0, 0.5], ["F", "4i", 0, 0.2958, 0]], "relaxed_in": "r²SCAN", "starting_structure": "a calculated one from the Open Quantum Materials Database"}, "ground_state": {"method": "r²SCAN", "program": "dft", "energy_above_hull_meV_per_atom": 24}, "notes_on_the_results": {"notes": ["By their coarse meshes of k-points, the list's energies can be several meV off.", "Spins are parallel out to 3.23 Å, and opposed in half of the Cu–Cu pairs at 4.58 Å and in half at 5.61 Å. The spins form alternating (110) layers, 4.6 Å apart.", "This is the lowest state found from eight collinear starts. The list's distances and energies, per Cu, are from rougher runs with fewer k-points, on the structure relaxed from parallel spins. With the full k-points, and relaxed only where that promised a gain, this state lies 3.3 meV per Cu below parallel spins. Relaxing this order promised next to no gain, so its structure is the one to which the parallel start relaxed. The list leaves out further states, from +0.2 up.", "Without a U, the gap in r²SCAN of a compound with moments on an open d shell can be several times too narrow."]}}